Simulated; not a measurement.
{"formula": "NaHg2", "space_group": "P6/mmm", "property": "Bader charges", "method": {"name": "r²SCAN, with Bader's analysis of the density", "program": "our DFT code", "known_error": "In our tests on over 100 crystals, our DFT code's and VASP's mean charges of an element differed by 0.01 e in the median, and by about 0.3 e at most, in perchlorates, where our DFT code's match a calculation with all the electrons."}, "notes": ["A Bader charge is not an oxidation state: in a salt it's usually smaller, and in an alloy it also counts how the atoms share the space.", "Our own script averages the atoms' charges, and gives any maximum of the density on a bond between two like atoms of a non-metal or metalloid to those atoms.", "Electrons between the atoms, as in an electride, count as an atom's unless the density has a maximum there.", "The values leave out spin–orbit coupling."], "structure": {"cell": {"a": 5.088, "c": 3.249}, "sites": [["Na", "1a", 0, 0, 0], ["Hg", "2d", "1/3", "2/3", 0.5]], "relaxed_in": "r²SCAN", "starting_structure": "a measured one from the Crystallography Open Database"}, "values": {"mean_charges_e": {"Na": 0.81, "Hg": -0.41}, "mean_basin_volumes_Å3": {"Na": 10.1, "Hg": 31.4}}, "ground_state": {"method": "r²SCAN", "program": "our DFT code", "energy_above_hull_meV_per_atom": 0, "magnetic_order": "none"}, "run_times": {"this_property": ["Our DFT code, r²SCAN single point with Bader charges (3 atoms, 3,380 k-points): 12 s on 4 vCPUs (AMD EPYC)."]}}